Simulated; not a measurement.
{"formula": "CaSc2GaO", "space_group": "P4/mmm", "property": "relaxed structure and formation energy", "method": {"name": "r²SCAN", "program": "dft", "known_error": "On compounds other than oxides and halides in our tests, it missed measured formation enthalpies by 0.06 eV per atom and volumes by 1.6% on average. Its competing phases and elements may have used any of our builds. Put on one zero, their energies agreed within 0.13 meV per atom in nine of ten, but about one magnetic run in fifty ended in another state."}, "notes": ["A learned potential took the relaxation's first steps, and DFT finished it. No distortion of lower symmetry was looked for, except any that an order of spins or orbitals brings, so the crystal may be unstable against one.", "The hull is built from a list of measured and predicted phases of these elements, in the same method. Most of those were relaxed by a learned potential and then loosely by DFT, which in a few left the potential's cell as it was.", "In our tests the cohesive energies of 22 transition metals missed by 0.4 eV per atom on average, and a compound carries its elements' errors in proportion.", "The states at the Fermi level are averaged over about 0.1 eV.", "The formation energy is relative to fcc Ca, hcp Sc (ferromagnetic in r²SCAN, unlike the real metal; the moments lower that metal by about 40 meV per Sc atom), α-Ga and O₂ molecules.", "Our list of phases has no other structure of this formula, so none was compared."], "structure": {"cell": {"a": 4.4, "c": 4.6}, "sites": [["Ca", "1a", 0, 0, 0], ["Sc", "2e", 0, 0.5, 0.5], ["Ga", "1c", 0.5, 0.5, 0], ["O", "1b", 0, 0, 0.5]], "relaxed_in": "r²SCAN", "before_relaxation": {"source": "a calculated one from the Alexandria database", "space_group": "P4/mmm", "cell": {"a": 4.425, "c": 4.646}, "sites": [["Ca", "1a", 0, 0, 0], ["Sc", "2e", 0, 0.5, 0.5], ["Ga", "1c", 0.5, 0.5, 0], ["O", "1b", 0, 0, 0.5]]}}, "values": {"formation_energy_eV_per_atom": -1.538, "energy_above_hull_meV_per_atom": 80, "cohesive_energy_eV_per_atom": 4.7, "band_gap_eV": 0.0, "states_at_fermi_level_per_eV_per_atom": 0.45, "unenhanced_sommerfeld_coefficient_mJ_per_K2_per_mol_of_atoms": 1.05, "density_g_per_cm3": 4.02, "volume_Å3_per_atom": 17.81, "magnetic_order": "none", "dimensions_of_bonding": 3, "is_polar": false, "nearest_neighbours_Å": {"Sc–O": 2.2, "Ca–O": 2.3, "Ca–Ga": 3.11}, "neighbours": {"Ca": "2 O at 2.30 Å (180° apart) and 4 Ga at 3.11 Å", "Sc": "2 O at 2.20 Å (180° apart), 4 Sc at 3.11 Å, 4 Ca at 3.18 Å and 4 Ga at 3.18 Å", "Ga": "4 Ca at 3.11 Å and 8 Sc at 3.18 Å [cuboctahedron]", "O": "4 Sc at 2.20 Å and 2 Ca at 2.30 Å [OSc₄Ca₂ octahedron]"}, "lowest_mixture_of_other_formulas": [{"formula": "Sc3Ga2", "space_group": "I4/mcm", "share_of_atoms": 0.333, "formation_energy_eV_per_atom": -0.643, "structure_is_from": "the Materials Project"}, {"formula": "Sc3GaO", "space_group": "Pm-3m", "share_of_atoms": 0.333, "formation_energy_eV_per_atom": -1.639, "structure_is_from": "OQMD"}, {"formula": "CaO", "space_group": "Fm-3m", "share_of_atoms": 0.267, "formation_energy_eV_per_atom": -3.219, "structure_is_from": "the Materials Project"}, {"formula": "Ca", "share_of_atoms": 0.067}], "energy_above_that_mixture_meV_per_atom": 80}, "notes_on_the_results": {"notes": ["No lower state came from starting with parallel or opposed spins."]}, "run_times": {"relaxation_and_ground_state": ["The learned potential PET-MAD, first guess at the structure, which DFT may not use (5 atoms): 13 s on 4 vCPUs (Intel Xeon).", "r²SCAN single point, 13 runs: from 5 s (5 atoms, 392 k-points, light settings) to 15 s (10 atoms, 200 k-points, spin-polarised, light settings) on 4 vCPUs (AMD EPYC), summing to 1.8 min.", "r²SCAN relaxation (5 atoms, 400 k-points, 5 steps): 11 s on 4 vCPUs (AMD EPYC).", "r²SCAN single point with band energies (5 atoms, 490 k-points, bands at 234 k-points): 11 s on 4 vCPUs (AMD EPYC).", "Together these used 9.7 vCPU-minutes."]}}